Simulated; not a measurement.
{"formula": "Bi3O4Cl", "space_group": "C2/c", "property": "electric field gradients and quadrupole couplings", "method": {"name": "r²SCAN", "program": "dft", "known_error": "In our tests on 74 crystals, 83 quadrupole couplings of various elements lay typically 10% from the measured ones, and within 25% four times in five, though small ones can be far off."}, "notes": ["The gradients are for atoms at rest. Vzz is the tensor's principal value of largest size. A coupling is the size of eQVzz/h, for the isotope's tabulated quadrupole moment Q (Stone, IAEA, INDC(NDS)-0833, 2021, and for Bi arXiv:2503.19488). A site's number counts its element's sites in the structure's order. The gradients are calculated with harder PAW data than usual, which can change the gradients at elements other than Bi by about a tenth.", "Spin–orbit coupling is left out, which can move the gradients at and beside Bi. In our tests it moved some heavy elements' by next to nothing, and Bi's in Bi₂Se₃ by over half.", "The remaining notes are on the crystal's structure and ground state.", "With spin–orbit coupling a gap in r²SCAN is usually too narrow, so it needn't be nearer the real one than the gap without."], "caution": "Some of these results are doubtful; see the notes after them.", "values": {"sites": {"Bi1": {"Vzz_1e21_V_per_m2": -29.9, "asymmetry": 0.27, "Vzz_axis": "along b", "isotope": "209Bi", "quadrupole_coupling_size_MHz": 305, "highest_NQR_line_MHz": 50.6}, "Bi2": {"Vzz_1e21_V_per_m2": -51.6, "asymmetry": 0.58, "Vzz_axis": "at 59° to its shortest bond (to O)", "isotope": "209Bi", "quadrupole_coupling_size_MHz": 526, "highest_NQR_line_MHz": 85.3}, "O1": {"Vzz_1e21_V_per_m2": -6.66, "asymmetry": 0.87, "isotope": "17O", "quadrupole_coupling_size_MHz": 4.12, "highest_NQR_line_MHz": 1.11}, "O2": {"Vzz_1e21_V_per_m2": 7.2, "asymmetry": 0.97, "isotope": "17O", "quadrupole_coupling_size_MHz": 4.46, "highest_NQR_line_MHz": 1.18}, "Cl": {"Vzz_1e21_V_per_m2": 2.65, "asymmetry": 0.85, "isotope": "35Cl", "quadrupole_coupling_size_MHz": 5.23, "highest_NQR_line_MHz": 2.91}}}, "structure": {"cell": {"a": 19.452, "b": 5.692, "c": 5.73, "beta": 105.69}, "sites": [["Bi", "4e", 0, 0.704, 0.25], ["Bi", "8f", 0.1455, 0.2051, 0.4365], ["O", "8f", 0.0648, 0.4312, 0.4829], ["O", "8f", 0.0927, 0.039, 0.1082], ["Cl", "4c", 0.25, 0.25, 0]], "relaxed_in": "r²SCAN", "starting_structure": "a measured one from the Crystallography Open Database"}, "ground_state": {"method": "r²SCAN", "program": "dft", "energy_above_hull_meV_per_atom": 2, "magnetic_order": "none"}, "notes_on_the_results": {"notes": ["By Löwdin's projections, Bi1's p orbital along the axis of Vzz holds 0.59 electrons, and the two across it 0.50 each on average; Bi2's p orbital along the axis of Vzz holds 0.72 electrons, and the two across it 0.53 each on average. These counts move charge from anions to cations, so they compare only between sites with like neighbours, and to about 0.03 electron. In our tests an imbalance of under 0.2 electron followed the gradient poorly.", "Where the asymmetry is near 1, Vzz's sign and axis say little.", "The remaining notes are on the crystal's structure and ground state.", "Without spin–orbit coupling, a wide gap in r²SCAN of an oxide of Bi is typically within about 10% of the measured edge of absorption."]}, "run_times": {"this_property": ["r²SCAN single point with electric field gradients (16 atoms, 128 k-points, 800 eV cutoff): 21 s on 16 vCPUs (AMD EPYC).", "r²SCAN single point (16 atoms, 128 k-points): 10 s on 16 vCPUs (AMD EPYC).", "Together these used 8.3 vCPU-minutes."]}}